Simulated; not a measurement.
{"property": "hyperfine couplings of a paramagnetic defect, as ESR and ENDOR would see them", "host": "wurtzite AlN", "formula": "AlN", "defect": "Be on a site of Al next to Mg on a site of Al", "symbol": "Be_Al–Mg_Al", "charge": -1, "spin_S": "1/2", "method": "Every coupling is calculated by DFT, and not measured, in the plane-wave PAW program VASP 6.6.1 (a patched build), with the tensors as in Szász, Hornos, Marsman and Gali (Phys. Rev. B 88, 075202). Each is under its method's name: the screened hybrid HSE06; DD-PBE0, an unscreened hybrid with a share of 1/ε∞ = 0.236 of exact exchange (with ε∞ from r²SCAN in our DFT code); the meta-GGA r²SCAN; or the GGA PBEsol. With less exact exchange a trapped carrier tends to spread further. The cell has 160 sites, on r²SCAN's lattice from our DFT code, with the Γ point alone, a cutoff of 405 eV and the PAW files Al_GW, Be_sv, Mg_pv and N. The starting structure and the spin came from an earlier search over sites, shapes and spins, in r²SCAN and HSE06 in our DFT code. HSE06 relaxed it at that spin, aiming at forces under 0.05 eV/Å. Each method was then made self-consistent at that one structure and spin, from HSE06's orbitals. To show the one k-point's error, which is probably smaller in the hybrids, PBEsol was also run on a 2×2×2 Monkhorst–Pack mesh. The contact term includes VASP's perturbative term for the core's polarisation at N, which VASP finds with a GGA's potential in every method. It leaves out the frozen core's polarisation at Al and Mg. The calculation is scalar-relativistic, with no spin–orbit coupling, and so has no g shift and no orbital term. It has no vibrations either. Nuclear spins, moments and abundances are from EasySpin's table, after Stone (IAEA INDC(NDS)-0658 and 0650).", "lab_check": "For nuclei other than transition-metal guests' own, the method passed its check against 73 measured couplings of 45 centres: HSE06's median error in a coupling's size was 7%, with 65 within 30%. DD-PBE0's was 7%, r²SCAN's 10% and PBEsol's 19%. HSE06's median error in 16 measured quadrupole couplings' sizes was 8%, and 58 of 71 centres had the point group of their source's model. Signs weren't checked, and many of the measured values were read from abstracts or from others' tables. Another 8 measured centres have no finished calculation.", "known_error": "In tests in HSE06 on a few centres, the largest coupling of the atom with the most spin changed by up to 7% in a cell twice as large (5 centres, in SiC, AlN, Si₃N₄ and HfO₂), by up to 3% with a higher cutoff and finer grids (9 centres), and by under 1% when relaxed further (10). In the first two of those tests, weaker couplings changed by up to 11% and 6%. All of those were at the Γ point. For five more centres in smaller cells of InGaZnO₄, In₂O₃ and ZnO, three of them at a mean-value point, the higher cutoff and finer grids changed none by over 4%. In narrower gaps the spin reaches further, and the errors are larger: for Se⁺ in Si, in PBEsol, 512 sites on a mesh changed the nearest Si's coupling by about 20%, and a weaker one by over a factor of two. Each PAW file was tested on a few small radicals or free ions, against all-electron X2C in PySCF in the same functional, with the coupling's operator by our own code. Each isotope below has VASP's error in a for the worst test with s-like spin, and for the worst with pure p or d spin, whose a comes from polarisation alone, where there was such a test. Those errors are percentages of the all-electron HSE06 value, and a positive one lies on the side away from zero. With p or d spin, much of r²SCAN's and PBEsol's difference from HSE06 in a is this error in the core's treatment, so b and the atoms' spins compare the functionals more fairly. The field gradients weren't tested in that way. Quadrupole couplings of B, Zn, Ga, Ge and In may be somewhat off. Searching 61 defects again, with three times the random moves, found a lower state at 7 of their 183 stable charges (4%).", "definitions": "Couplings are for H = S·A·I, with the state's whole spin S, and include the sign of the isotope's magnetic moment. The isotropic part a is the contact term. The axial part b is half of the dipolar principal value of largest size, so an axial tensor has a + 2b along its axis and a − b across it. At g = 2, 28.0 MHz splits a line by 1 mT. Vzz is the electric field gradient's principal value of largest size, and η is |Vxx − Vyy|/|Vzz|. In the methods other than HSE06, b and Vzz are from the principal values whose axes lie nearest to HSE06's. An atom's spin is the net spin, in electrons, of all the space that is nearer to it than to any other atom, so a vacancy's is shared among its neighbours. The parts by angular momentum are those within its PAW sphere, which misses much of a diffuse orbital and can take in some of a neighbour's. Places are in Å from the defect's middle. They and the axes are in the Cartesian frame of the primitive cell below. A small v is a vacancy.", "notes": ["The quadrupole coupling of Al may be somewhat too small, through its PAW file.", "The quadrupole coupling of Be may be somewhat too large, through its PAW file.", "In r²SCAN the a of Be is a little rough. "], "structure_in_HSE06": {"in_words": "One Be lies on a 4-fold site of Al, with 4 N at 1.79 to 1.85 Å. One Mg lies on a 4-fold site of Al, with 4 N at 1.98 to 2.20 Å. Those two atoms are 3.14 Å apart.", "atoms_as_element_x_y_z_spin": ["Be 0.79 0.46 1.27 -0.01", "Mg -0.79 -0.46 -1.27 0.03", "N 0.73 2.16 0.70 0.00", "N 2.23 -0.45 0.70 0.00", "N -0.76 -0.44 0.93 0.68", "N 0.70 0.41 3.12 0.12", "N 0.84 0.49 -1.87 0.02", "N -2.49 0.48 -1.82 0.03", "N -0.83 -2.39 -1.83 0.03"]}, "spin_on_all_atoms_by_element": {"HSE06": {"Al": 0.0, "Be": -0.01, "Mg": 0.03, "N": 0.97}, "DD-PBE0": {"Al": 0.0, "Be": -0.01, "Mg": 0.03, "N": 0.97}, "r²SCAN": {"Al": 0.0, "Be": -0.01, "Mg": 0.03, "N": 0.97}, "PBEsol": {"Al": 0.02, "Be": 0.0, "Mg": 0.03, "N": 0.95}, "PBEsol on the mesh": {"Al": 0.02, "Be": 0.0, "Mg": 0.03, "N": 0.95}}, "isotopes": {"²⁵Mg": {"I": "5/2", "γ/2π_MHz/T": -2.608, "Q_barn": 0.199, "natural_abundance_percent": 10.0, "tests_on_radicals": {"with s-like spin": {"all_electron_a_in_HSE06_MHz": -177, "VASP's_error_percent": {"HSE06": 0, "r²SCAN": -6, "PBEsol": 0}}, "VASP's_error_in_b_in_HSE06_percent": 1}}, "⁹Be": {"I": "3/2", "γ/2π_MHz/T": -5.983, "Q_barn": 0.0529, "natural_abundance_percent": 100.0, "tests_on_radicals": {"with s-like spin": {"all_electron_a_in_HSE06_MHz": -180, "VASP's_error_percent": {"HSE06": 0, "r²SCAN": -8, "PBEsol": 1}}, "VASP's_error_in_b_in_HSE06_percent": -4}}, "¹⁴N": {"I": "1", "γ/2π_MHz/T": 3.078, "Q_barn": 0.02044, "natural_abundance_percent": 99.632, "tests_on_radicals": {"with s-like spin": {"all_electron_a_in_HSE06_MHz": 127, "VASP's_error_percent": {"HSE06": 2, "r²SCAN": 13, "PBEsol": 5}}, "with pure p spin": {"all_electron_a_in_HSE06_MHz": 26.2, "VASP's_error_percent": {"HSE06": 6, "r²SCAN": 67, "PBEsol": 22}}, "VASP's_error_in_b_in_HSE06_percent": 3}}, "²⁷Al": {"I": "5/2", "γ/2π_MHz/T": 11.103, "Q_barn": 0.1466, "natural_abundance_percent": 100.0, "tests_on_radicals": {"with s-like spin": {"all_electron_a_in_HSE06_MHz": 640, "VASP's_error_percent": {"HSE06": -1, "r²SCAN": -5, "PBEsol": 0}}, "with pure p spin": {"all_electron_a_in_HSE06_MHz": -118, "VASP's_error_percent": {"HSE06": 4, "r²SCAN": 11, "PBEsol": -4}}, "VASP's_error_in_b_in_HSE06_percent": 0}}}, "about_the_shells": "No symmetry was imposed on the runs. The approximate point group has those of the crystal's operations that keep the nearby atoms within 0.07 Å (0.2 Å in a flexible network, if its bonds match), and the main spins and their couplings within 15%, in HSE06 or on a mesh if one was run. Spins and tensors are averaged over it, since the supercell and its k-point often have less symmetry than the defect. Where they split like nuclei by more than that, the group found is too low. A shell is the nuclei of one element that lie about as far from the defect's middle and whose principal values match within about 5% of the largest, by symmetry or by chance. Its values are their mean, and its place, neighbours and axis are those of one of them. Only the defect's own atoms, those with the most spin and the most strongly coupled are given, and none that lies nearly as close to the defect's image in the next cell. The values are for one frozen structure, whose spin can be gathered on fewer atoms than ESR finds. A real centre that hops or tunnels between like distortions shows their average, and one on another of the host's sites may differ.", "approximate_point_group": "Cs", "shells": [{"nucleus": "²⁵Mg", "count": 1, "role": "the defect's own", "place_Å": "-0.79 -0.46 -1.27", "from_the_nearest_atom_with_the_most_spin_Å": 2.2, "neighbours": "4 N at 1.98 to 2.20 Å", "spin_on_each_atom": {"HSE06": 0.034, "DD-PBE0": 0.034, "r²SCAN": 0.031, "PBEsol": 0.028, "PBEsol on the mesh": 0.029}, "spin_in_its_sphere_in_HSE06": {"s": -0.001, "p": 0.009, "d": 0.005}, "isotropic_a_MHz": {"HSE06": 3.87, "DD-PBE0": 3.9, "r²SCAN": 4.0, "PBEsol": 3.07, "PBEsol on the mesh": 3.25}, "axial_b_MHz": {"HSE06": -2.21, "DD-PBE0": -2.2, "r²SCAN": -2.1, "PBEsol": -1.71, "PBEsol on the mesh": -1.77}, "principal_values_in_HSE06_MHz": [6.08, 6.07, -0.55], "axis_of_b_in_HSE06": "0.00 0.00 1.00", "quadrupole_coupling_eQVzz/h_MHz": {"HSE06": 19.3, "DD-PBE0": 19.2, "r²SCAN": 18.3, "PBEsol": 15.6, "PBEsol on the mesh": 15.9}, "η_in_HSE06": 0.2}, {"nucleus": "⁹Be", "count": 1, "role": "the defect's own", "place_Å": "0.79 0.46 1.27", "from_the_nearest_atom_with_the_most_spin_Å": 1.83, "neighbours": "4 N at 1.79 to 1.85 Å", "spin_on_each_atom": {"HSE06": -0.005, "DD-PBE0": -0.005, "r²SCAN": -0.005, "PBEsol": 0.002, "PBEsol on the mesh": 0.002}, "spin_in_its_sphere_in_HSE06": {"s": -0.003, "p": -0.003}, "isotropic_a_MHz": {"HSE06": 4.55, "DD-PBE0": 4.51, "r²SCAN": 4.81, "PBEsol": 2.98, "PBEsol on the mesh": 3.05}, "axial_b_MHz": {"HSE06": -0.89, "DD-PBE0": -0.89, "r²SCAN": -0.74, "PBEsol": -0.53, "PBEsol on the mesh": -0.55}, "principal_values_in_HSE06_MHz": [5.91, 4.98, 2.76], "axis_of_b_in_HSE06": "0.85 0.49 0.20", "quadrupole_coupling_eQVzz/h_MHz": {"HSE06": 0.45, "DD-PBE0": 0.45, "r²SCAN": 0.43, "PBEsol": 0.41, "PBEsol on the mesh": 0.41}, "η_in_HSE06": 0.56}, {"nucleus": "¹⁴N", "count": 1, "role": "the one with the most spin in HSE06", "place_Å": "-0.76 -0.44 0.93", "neighbours": "1 Be at 1.83 Å, 2 Al at 1.90 Å and 1 Mg at 2.20 Å", "spin_on_each_atom": {"HSE06": 0.678, "DD-PBE0": 0.675, "r²SCAN": 0.617, "PBEsol": 0.494, "PBEsol on the mesh": 0.507}, "spin_in_its_sphere_in_HSE06": {"s": 0.016, "p": 0.444}, "isotropic_a_MHz": {"HSE06": 19.5, "DD-PBE0": 19.0, "r²SCAN": 37.0, "PBEsol": 13.1, "PBEsol on the mesh": 13.6}, "core's_part_of_a_in_HSE06_MHz": -31.6, "axial_b_MHz": {"HSE06": 31.8, "DD-PBE0": 31.7, "r²SCAN": 29.6, "PBEsol": 22.9, "PBEsol on the mesh": 23.6}, "principal_values_in_HSE06_MHz": [83.2, -12.4, -12.2], "axis_of_b_in_HSE06": "0.12 0.07 0.99", "quadrupole_coupling_eQVzz/h_MHz": {"HSE06": 5.37, "DD-PBE0": 5.36, "r²SCAN": 4.87, "PBEsol": 3.81, "PBEsol on the mesh": 3.91}, "η_in_HSE06": 0.01}, {"nucleus": "²⁷Al", "count": 2, "place_Å": "-0.82 -2.31 1.29", "from_the_nearest_atom_with_the_most_spin_Å": 1.9, "neighbours": "4 N at 1.87 to 1.90 Å", "spin_on_each_atom": {"HSE06": -0.002, "DD-PBE0": -0.002, "r²SCAN": -0.003, "PBEsol": 0.0, "PBEsol on the mesh": 0.0}, "spin_in_its_sphere_in_HSE06": {"s": -0.003, "p": -0.005, "d": 0.003}, "isotropic_a_MHz": {"HSE06": -25.8, "DD-PBE0": -25.6, "r²SCAN": -24.6, "PBEsol": -18.8, "PBEsol on the mesh": -19.1}, "axial_b_MHz": {"HSE06": 0.8, "DD-PBE0": 0.81, "r²SCAN": 0.58, "PBEsol": 0.59, "PBEsol on the mesh": 0.62}, "principal_values_in_HSE06_MHz": [-26.9, -26.3, -24.2], "axis_of_b_in_HSE06": "0.12 0.99 0.02", "quadrupole_coupling_eQVzz/h_MHz": {"HSE06": 3.4, "DD-PBE0": 3.4, "r²SCAN": 3.2, "PBEsol": 3.17, "PBEsol on the mesh": 3.14}, "η_in_HSE06": 0.41}, {"nucleus": "¹⁴N", "count": 1, "place_Å": "0.70 0.41 3.12", "from_the_nearest_atom_with_the_most_spin_Å": 2.77, "neighbours": "1 Be at 1.85 Å and 3 Al at 1.87 to 1.88 Å", "spin_on_each_atom": {"HSE06": 0.124, "DD-PBE0": 0.125, "r²SCAN": 0.138, "PBEsol": 0.149, "PBEsol on the mesh": 0.15}, "spin_in_its_sphere_in_HSE06": {"s": 0.006, "p": 0.089}, "isotropic_a_MHz": {"HSE06": 13.1, "DD-PBE0": 13.0, "r²SCAN": 15.9, "PBEsol": 10.7, "PBEsol on the mesh": 10.6}, "core's_part_of_a_in_HSE06_MHz": -6.33, "axial_b_MHz": {"HSE06": 6.54, "DD-PBE0": 6.58, "r²SCAN": 7.2, "PBEsol": 7.39, "PBEsol on the mesh": 7.46}, "principal_values_in_HSE06_MHz": [26.2, 6.61, 6.53], "axis_of_b_in_HSE06": "0.42 0.24 0.88", "quadrupole_coupling_eQVzz/h_MHz": {"HSE06": 1.05, "DD-PBE0": 1.06, "r²SCAN": 1.15, "PBEsol": 1.27, "PBEsol on the mesh": 1.26}, "η_in_HSE06": 0.06}, {"nucleus": "¹⁴N", "count": 2, "place_Å": "-0.84 -2.29 3.18", "from_the_nearest_atom_with_the_most_spin_Å": 2.92, "neighbours": "4 Al at 1.88 to 1.90 Å", "spin_on_each_atom": {"HSE06": 0.03, "DD-PBE0": 0.03, "r²SCAN": 0.033, "PBEsol": 0.036, "PBEsol on the mesh": 0.036}, "spin_in_its_sphere_in_HSE06": {"s": 0.001, "p": 0.022}, "isotropic_a_MHz": {"HSE06": 1.56, "DD-PBE0": 1.52, "r²SCAN": 2.2, "PBEsol": 0.99, "PBEsol on the mesh": 0.96}, "core's_part_of_a_in_HSE06_MHz": -1.66, "axial_b_MHz": {"HSE06": 1.81, "DD-PBE0": 1.82, "r²SCAN": 1.97, "PBEsol": 1.97, "PBEsol on the mesh": 1.97}, "principal_values_in_HSE06_MHz": [5.18, -0.27, -0.23], "axis_of_b_in_HSE06": "0.00 -0.56 0.83", "quadrupole_coupling_eQVzz/h_MHz": {"HSE06": 0.13, "DD-PBE0": 0.13, "r²SCAN": 0.14, "PBEsol": 0.17, "PBEsol on the mesh": 0.14}, "η_in_HSE06": 0.9}, {"nucleus": "¹⁴N", "count": 2, "place_Å": "-0.83 -2.39 -1.83", "from_the_nearest_atom_with_the_most_spin_Å": 3.38, "neighbours": "3 Al at 1.84 to 1.87 Å and 1 Mg at 2.01 Å", "spin_on_each_atom": {"HSE06": 0.026, "DD-PBE0": 0.027, "r²SCAN": 0.031, "PBEsol": 0.036, "PBEsol on the mesh": 0.035}, "spin_in_its_sphere_in_HSE06": {"s": 0.001, "p": 0.019}, "isotropic_a_MHz": {"HSE06": 1.53, "DD-PBE0": 1.48, "r²SCAN": 2.11, "PBEsol": 0.96, "PBEsol on the mesh": 0.9}, "core's_part_of_a_in_HSE06_MHz": -1.4, "axial_b_MHz": {"HSE06": 1.51, "DD-PBE0": 1.52, "r²SCAN": 1.73, "PBEsol": 1.83, "PBEsol on the mesh": 1.77}, "principal_values_in_HSE06_MHz": [4.55, 0.02, 0.02], "axis_of_b_in_HSE06": "0.00 0.68 0.74", "quadrupole_coupling_eQVzz/h_MHz": {"HSE06": -0.48, "DD-PBE0": -0.48, "r²SCAN": -0.48, "PBEsol": -0.45, "PBEsol on the mesh": -0.43}, "η_in_HSE06": 0.9}, {"nucleus": "²⁷Al", "count": 1, "place_Å": "-0.83 -0.48 3.72", "from_the_nearest_atom_with_the_most_spin_Å": 2.79, "neighbours": "4 N at 1.87 to 1.92 Å", "spin_on_each_atom": {"HSE06": -0.005, "DD-PBE0": -0.005, "r²SCAN": -0.005, "PBEsol": -0.003, "PBEsol on the mesh": -0.003}, "spin_in_its_sphere_in_HSE06": {"p": -0.002, "d": -0.001}, "isotropic_a_MHz": {"HSE06": 2.92, "DD-PBE0": 3.0, "r²SCAN": 1.82, "PBEsol": 0.82, "PBEsol on the mesh": 1.72}, "axial_b_MHz": {"HSE06": 0.36, "DD-PBE0": 0.36, "r²SCAN": 0.38, "PBEsol": 0.41, "PBEsol on the mesh": 0.43}, "principal_values_in_HSE06_MHz": [3.65, 2.6, 2.52], "axis_of_b_in_HSE06": "-0.11 -0.06 0.99", "quadrupole_coupling_eQVzz/h_MHz": {"HSE06": 3.78, "DD-PBE0": 3.78, "r²SCAN": 3.78, "PBEsol": 3.85, "PBEsol on the mesh": 3.82}, "η_in_HSE06": 0.95}], "agreement_between_methods": {"about": "Each is against HSE06. The overlap is 1 − Σ|s − s′|/Σ(|s| + |s′|) over all atoms, and is 1 where their spins are the same. The counts and the mean are over the shells above that have a principal value of 5 MHz or more in HSE06, and the mean is of the changes' sizes, in the principal value whose axis lies nearest to that of HSE06's largest. DD-PBE0 has nearly HSE06's share of exact exchange in this host, so their agreement is little test.", "DD-PBE0": {"overlap_of_the_atoms'_spins": 1.0, "shells_with_the_same_sign_of_a": "6 of 6", "same_strongest_shell": true, "mean_change_in_the_largest_principal_value_percent": 1}, "r²SCAN": {"overlap_of_the_atoms'_spins": 0.93, "shells_with_the_same_sign_of_a": "6 of 6", "same_strongest_shell": true, "mean_change_in_the_largest_principal_value_percent": 10}, "PBEsol": {"overlap_of_the_atoms'_spins": 0.81, "shells_with_the_same_sign_of_a": "6 of 6", "same_strongest_shell": true, "mean_change_in_the_largest_principal_value_percent": 19}}, "host_crystal": {"space_group": "P6_3mc", "primitive_cell_Å": ["3.1071 0.0000 0.0000", "-1.5536 2.6908 0.0000", "0.0000 0.0000 4.9789"], "supercell_matrix": [[-4, 0, 0], [1, -2, 2], [2, 5, 0]], "nearest_image_Å": 12.4}, "run_times": ["a rough start in PBEsol or PBEsol+U, an HSE06 relaxation, and the couplings in HSE06 and then in the three other methods, and in PBEsol on a mesh, in VASP (160 atoms): 4,953 s on 16 vCPUs (Intel Xeon)."]}